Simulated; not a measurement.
{"formula": "Mg3Rh4Si", "space_group": "I4/mmm", "property": "electric field gradients and quadrupole couplings", "method": {"name": "r²SCAN", "program": "dft", "known_error": "In our tests on 74 crystals, 83 quadrupole couplings of various elements lay typically 10% from the measured ones, and within 25% four times in five, though small ones can be far off."}, "notes": ["The gradients are for atoms at rest. Vzz is the tensor's principal value of largest size. A coupling is the size of eQVzz/h, for the isotope's tabulated quadrupole moment Q (Stone, IAEA, INDC(NDS)-0833, 2021). A site's number counts its element's sites in the structure's order."], "caution": "Some of these results are doubtful; see the notes after them.", "structure": {"cell": {"a": 4.26, "c": 12.252}, "sites": [["Mg", "2a", 0, 0, 0], ["Mg", "4e", 0, 0, 0.2489], ["Rh", "8g", 0, 0.5, 0.1169], ["Si", "2b", 0, 0, 0.5]], "relaxed_in": "r²SCAN", "starting_structure": "a calculated one from the Alexandria database"}, "values": {"sites": {"Mg1": {"Vzz_1e21_V_per_m2": -0.36, "asymmetry": 0.0, "Vzz_axis": "along c", "isotope": "25Mg", "quadrupole_coupling_size_MHz": 1.73, "highest_NQR_line_MHz": 0.518}, "Mg2": {"Vzz_1e21_V_per_m2": 0.4, "asymmetry": 0.0, "Vzz_axis": "along c", "isotope": "25Mg", "quadrupole_coupling_size_MHz": 1.94, "highest_NQR_line_MHz": 0.581}, "Rh": {"Vzz_1e21_V_per_m2": -0.71, "asymmetry": 0.74}, "Si": {"Vzz_1e21_V_per_m2": 0.22, "asymmetry": 0.0}}}, "ground_state": {"method": "r²SCAN", "program": "dft", "energy_above_hull_meV_per_atom": 1, "magnetic_order": "none"}, "notes_on_the_results": {"notes": ["At Rh and Si, a coarser mesh of k-points may change the gradient by up to a quarter, or by 0.04 × 10²¹ V/m² where it is small."]}, "run_times": {"this_property": ["r²SCAN single point with electric field gradients (8 atoms, 4,000 k-points): 13 s on 16 vCPUs (AMD EPYC).", "r²SCAN single point with electric field gradients (8 atoms, 1,728 k-points): 20 s on 4 vCPUs (AMD EPYC).", "Together these used 4.8 vCPU-minutes."]}}